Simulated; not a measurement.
{"title": "Dissociative adsorption, on bare W(110): TaCl₅ dissociates at its bond to Cl", "sort": "dissociative adsorption", "process": "Steps of this sort occur in chemical vapour and atomic layer deposition. These molecules and this surface are one of many combinations that were calculated for comparison, and need not be a working process.", "equation": "TaCl₅ → TaCl₄* + Cl*", "notation": "A star marks what is bound to the surface.", "surface": "bare W(110)", "molecules": ["TaCl₅, tantalum pentachloride"], "series": [{"series": "on several surfaces: TaCl₅ dissociates at its bond to Cl", "what_changes": "the surface", "here": "bare W(110)"}, {"series": "on bare W(110): MCl₅ dissociates at its bond to Cl", "what_changes": "the central atom M", "here": "Ta"}, {"series": "on bare W(110): TaL₅ dissociates at its bond to L", "what_changes": "the ligand L", "here": "Cl"}], "method": {"slab": "The slab was cut from the bulk crystal, with 4 atomic layers. The lowest 2 are held at the bulk's places. The cell has r²SCAN+rVV10's own lattice constants. For this record DFT relaxed all but the 32 held atoms of the slab's 64 (W₆₄), in a periodic cell of 10.95 by 10.95 Å at 109° (1.13 nm²) that is 27.5 Å high.", "dft": "Plane-wave PAW DFT in our DFT code, with a cutoff of 510 eV (around which the plane waves fade out), a 3×3 mesh of k-points centred on Γ, Gaussian smearing of 0.2 eV and a dipole correction. Each gas is one molecule in a box, at the same cutoff. Structures were converged on r²SCAN+rVV10's own forces, to 0.03 eV/Å unless a doubt says otherwise, by our optimiser, in which a learned potential only chooses the next point. Each energy is then a single point with a search for lower electronic states, magnetic ones included. The values in rev-vdW-DF2 and RPBE are such single points on r²SCAN+rVV10's structures, and not those methods' own minima or saddles. RPBE has no dispersion term, so can put a state that dispersion binds, as it does a large adsorbed molecule, far too high.", "search": "Paths were searched with the potential PET-MAD (PET-MAD-S 1.6, learned from r²SCAN without spin), with D3(BJ) added. From 8 choices of reacting atoms it relaxed 219 poses with the bonds half made, tried to climb from 34 of them to saddles, and drove the bonds from 20 other starts, and found 11 paths, repeats included. The choices were of these sorts: over one W atom; with the molecule's Ta brought to a W atom bonded to ten W, and its Cl to a W atom bonded to ten W; with only the ligand brought to a W atom bonded to ten W. A second learned potential made 182 further searches for saddles and relaxed 200 poses of the adsorbed gas. One of the lowest paths was then tried in DFT. A lower path, or another reaction altogether, may exist. Any barrier between the gas and the path's start wasn't searched for in DFT.", "zero_point_terms": "They are harmonic, from the vibrations of 8 atoms at and around the reacting bonds, with all the others held. Each is for r²SCAN+rVV10's own states, and needn't suit a method whose value is between others."}, "known_errors": ["This sort of step missed our check against measurements. Against 10 barriers from the gas to the dissociation of H₂, CH₄ and NH₃ on elemental metals, derived from experiments, r²SCAN+rVV10 was off by 0.34 eV on average (55% of their mean size), and too low in 9. Of 24 differences over 0.3 eV between those cases, r²SCAN+rVV10 had the right sign in 24, and was off by 0.26 eV (35%) on average. Most of the references are for a rigid face, where ours relaxes. That of H₂ on Ru is on the way in from the gas, where ours is a later saddle. No precursor was checked.", "In 97 random steps of this kind, searched with one potential, a second search with twice the tries found a path more than 0.1 eV lower, or one with no barrier, in 16, where barriers averaged 0.9 eV. Three slower ones hadn't ended, and neither search can find a mechanism that wasn't among its routes.", "On our structures, mostly of non-metals, VASP's single points repeated 133 of r²SCAN+rVV10's barriers to 0.008 eV on average (1% of their mean size), and 159 reaction energies to 0.012 eV (1%). A finer k-mesh moved such values by under 0.01 eV on average (under 1%), and by 0.17 eV at most.", "Energies are electronic ones, extrapolated to no smearing, with no zero-point, thermal or entropy terms and no spin–orbit coupling. They hold for this slab and coverage, and the slab's size wasn't varied for this case."], "reacting_bonds": {"site_and_mechanism": "with the molecule's Ta brought to a W atom bonded to ten W, and its Cl to a W atom bonded to ten W", "bonds_to_break": ["Ta65–Cl66"], "pairs_that_the_search_drew_together": ["Ta65–W52", "Cl66–W53"]}, "outcome": "No barrier was found along this path. DFT followed it downhill to the reacted state. It starts 0.49 eV below the reactants apart, with the gas's nearest atom 4.1 Å from one of the surface's.", "values": [{"quantity": "barrier from the path's start to its end", "definition": "No saddle was found, in r²SCAN+rVV10. The other methods didn't test that.", "eV": {"r²SCAN+rVV10": 0.0}}, {"quantity": "reaction energy", "definition": "The energy of the path's end less that of the reactants apart. It's negative where the step releases energy. The product is the minimum in which this path ends, and may not be the lowest.", "eV": {"r²SCAN+rVV10": -5.02, "rev-vdW-DF2": -4.47, "RPBE": -2.46}, "agreement": "The slab's 2 methods with dispersion agree on the sign, and span 0.55 eV, or 11% of r²SCAN+rVV10's value. RPBE, without dispersion, has the same sign as r²SCAN+rVV10.", "zero_point_term_to_add_eV": {"r²SCAN+rVV10": 0.02}}, {"quantity": "reaction energy to the lowest product found", "definition": "The same equation's energy, to the lowest product of a separate search over sites and conformers, which a learned potential proposed and DFT relaxed. No path to that product was calculated. This case's series take this value. Its route or site, before it relaxed: with the molecule's Ta brought to a W atom bonded to ten W, and its Cl to a W atom bonded to ten W. In it Ta65 is bonded to Cl67, Cl70, Cl69, Cl68, W56, W51, W52 and W55; Cl66 is bonded to W53, W54 and W49.", "eV": {"r²SCAN+rVV10": -5.52, "rev-vdW-DF2": -4.97, "RPBE": -2.98}, "agreement": "The slab's 2 methods with dispersion agree on the sign, and span 0.55 eV, or 10% of r²SCAN+rVV10's value. RPBE, without dispersion, has the same sign as r²SCAN+rVV10."}], "states": {"about": "All of these are r²SCAN+rVV10's, unless a key names another method. An atom's number is its place in the cell, and a bonded neighbour is any atom within about 1.3 times the sum of the covalent radii, which at a saddle can be a mere contact. Energies count from the surface before the step, with any arriving gas far away. Where a molecule has no bound empty level, its LUMO is a state of its box. A d band's centre is taken from 10 eV below the Fermi level to 5 eV above. The dipole is the whole cell's, and is positive where its positive end is on top.", "in_order": [{"state": "the surface before the step", "is": "a minimum", "bonded_neighbours_Å": {"W52": "10 W at 2.68 to 3.16", "W53": "10 W at 2.68 to 3.16"}, "bader_charges_e": {"W52": -0.06, "W53": -0.06}, "work_function_eV": 4.99, "d_band_centres_from_the_fermi_level_eV": {"W52": -0.2, "W53": -0.2}, "dipole_e_Å": 0.06}, {"state": "the arriving gas", "is": "a molecule of TaCl₅", "lengths_Å": {"Ta65–Cl66": 2.27}, "bonded_neighbours_Å": {"Ta65": "Cl66 2.27, Cl68 2.27, Cl67 2.27, Cl70 2.32, Cl69 2.32", "Cl66": "Ta65 2.27"}, "bader_charges_e": {"Ta65": 2.56, "Cl66": -0.5}, "homo_lumo_gap_eV": {"r²SCAN+rVV10": 3.79}}, {"state": "the path's start", "is": "no minimum, but the point from which DFT's free relaxation began, as the potential's search placed it", "energy_eV": -0.49, "lengths_Å": {"Ta65–Cl66": 2.27, "Ta65–W52": 5.12, "Cl66–W53": 4.15}}, {"state": "the path's end", "is": "a minimum", "energy_eV": -5.02, "lengths_Å": {"Ta65–Cl66": 3.38, "Ta65–W52": 3.2, "Cl66–W53": 2.44}, "bonded_neighbours_Å": {"W52": "Cl69 2.50, 10 W at 2.73 to 3.23, Ta65 3.20", "W53": "Cl66 2.44, 10 W at 2.66 to 3.20", "Ta65": "Cl68 2.33, Cl67 2.41, Cl69 2.46, Cl70 2.49, W56 2.71, W51 2.87, W55 2.98, W52 3.20", "Cl66": "W53 2.44, W57 2.49, W56 2.61"}, "bader_charges_e": {"W52": 0.26, "W53": 0.15, "Ta65": 1.66, "Cl66": -0.62, "sum over the atoms from the gas": -1.38}, "work_function_eV": 5.0, "dipole_e_Å": 0.05, "other_bonds_since_the_reactants": "W51–Ta65, W51–Cl67, W52–Cl69, W55–Ta65, W55–Cl70, W56–Ta65, W56–Cl66 and W57–Cl66 formed"}]}, "structures": {"about": "Positions in Å of the reacting groups and the atoms that hold them, with the vacuum along +z. The slab is periodic in its plane, so two bonded atoms may be printed a cell apart. The minima and saddles are r²SCAN+rVV10's.", "the path's start": "W51 5.48 0.00 12.64; W52 4.56 2.58 12.64; W53 6.39 5.16 12.64; W55 8.21 0.00 12.64; W56 7.30 2.58 12.64; W57 9.13 5.16 12.64; Ta65 4.63 2.66 17.76; Cl66 6.11 3.93 16.60; Cl67 3.92 0.76 16.76; Cl68 3.89 3.29 19.82; Cl69 2.86 3.82 16.80; Cl70 6.37 1.51 18.77", "the path's end": "W51 5.44 -0.06 12.68; W52 4.60 2.54 12.78; W53 6.33 5.23 12.64; W55 8.17 0.03 12.78; W56 7.34 2.58 12.71; W57 9.16 5.16 12.65; Ta65 6.57 1.28 14.96; Cl66 7.67 4.44 14.52; Cl67 5.07 -0.61 15.12; Cl68 7.50 2.24 16.87; Cl69 4.57 2.67 15.28; Cl70 8.39 -0.40 15.21"}, "run_times": ["search for the step's paths with the learned potential PET-MAD and D3(BJ) (70 atoms): 3,149 s on 16 vCPUs (AMD EPYC).", "first guesses at the step's saddles with the learned potential PET-MAD and D3(BJ) (70 atoms): 142 s on 16 vCPUs (Intel Xeon).", "searches for saddles and their ends with a learned potential, and not DFT, 3 runs (70 atoms): 31 to 101 s each on one shared H100.", "turning groups about their bonds, with no energies: 3 s on 4 vCPUs (Intel Xeon).", "relaxations with a learned potential, and not DFT, 2 runs (70 atoms): 32 to 48 s each on one shared H100.", "checks of the proposed structures with the learned potential PET-MAD and D3(BJ), 2 runs (70 atoms): 14 to 121 s each on 8 vCPUs (AMD EPYC).", "r²SCAN+rVV10 relaxation in our DFT code, with the learned potential PET-MAD choosing the steps, 9 runs (64 to 70 atoms): 101 to 982 s each on 16 vCPUs (AMD EPYC, Intel Xeon).", "r²SCAN+rVV10 single point in our DFT code, with a search for lower electronic states, 11 runs (64 to 70 atoms): 488 to 1,365 s each on 16 vCPUs (AMD EPYC, Intel Xeon).", "r²SCAN+rVV10 relaxation of a molecule in our DFT code, with the learned potential PET-MAD choosing the steps (6 atoms): 18 s on 8 vCPUs (AMD EPYC).", "r²SCAN+rVV10 single point of a molecule in our DFT code, with a search for lower electronic states (6 atoms): 31 s on 8 vCPUs (AMD EPYC).", "r²SCAN+rVV10 search for saddles and their ends in our DFT code, with the learned potential PET-MAD choosing the steps (70 atoms): 1,429 s on 16 vCPUs (Intel Xeon).", "search for the lowest product with the learned potential PET-MAD and D3(BJ) (70 atoms): 325 s on 16 vCPUs (AMD EPYC).", "rev-vdW-DF2 single point in our DFT code, with a search for lower electronic states, 3 runs (64 to 70 atoms): 390 to 1,098 s each on 16 vCPUs (AMD EPYC, Intel Xeon).", "RPBE single point in our DFT code, with a search for lower electronic states, 3 runs (64 to 70 atoms): 322 to 1,123 s each on 16 vCPUs (AMD EPYC, Intel Xeon).", "rev-vdW-DF2 single point of a molecule in our DFT code, with a search for lower electronic states (6 atoms): 35 s on 8 vCPUs (AMD EPYC 9755).", "RPBE single point of a molecule in our DFT code, with a search for lower electronic states (6 atoms): 20 s on 8 vCPUs (AMD EPYC 9755).", "r²SCAN+rVV10 force constants by finite differences in our DFT code, 2 runs (64 to 70 atoms): 457 to 1,421 s each on 16 vCPUs (AMD EPYC).", "r²SCAN+rVV10 force constants by finite differences in our DFT code (6 atoms): 255 s on 8 vCPUs (AMD EPYC 9755)."]}